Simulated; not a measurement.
{"series": "The ions of ZrF2(OH)ₙ, in the gas", "what_changes": "the number of OH ligands, n", "about": "These values are gathered from the members' own records, and the series may have further members that aren't given here. A pair of members is compared in the methods that have both. The methods disagree on it if two put it in opposite orders, each by more than any stated margin, and it's otherwise too close to tell if one is within that margin. Signs are counted likewise. A percentage is null where the mean size is within the margin. Agreement between methods doesn't show that they're right.", "quantities": [{"quantity": "the vertical ionisation energy, in eV", "methods_and_checks": ["Single points in PySCF, in a triple-zeta basis with diffuse functions (quadruple zeta for CCSD(T)), on ωB97X-D3(BJ) structures, with a shared spin–orbit shift and, unless the value is vertical, zero-point energy. A member may never have been made. The check that follows covers only the members that are marked as within it. On 24 measured vertical ionisation energies of transition metals' compounds (d⁰ and d¹⁰ halides and oxides, metallocenes and two carbonyls), ωB97M-V is off by a mean of 0.22 eV (2.3%), which passes the limit of 5% that was set beforehand, as do its trends."], "members": [{"member": "ZrF2(OH)", "ωB97M-V": 7.56, "PBE0-D3(BJ)": 7.63, "r²SCAN-D4": 7.58, "B2GP-PLYP-D3(BJ)": 7.59, "CCSD(T)": 7.6}, {"member": "ZrF2(OH)2", "ωB97M-V": 12.2, "PBE0-D3(BJ)": 11.79, "r²SCAN-D4": 11.46, "B2GP-PLYP-D3(BJ)": 12.19, "CCSD(T)": 12.31}], "agreement": {"margin": 0.05, "all methods": {"on_each_member's_sign": {"agree": 2, "disagree": 0}, "on_each_pair's_order": {"agree": 1, "disagree": 0}}, "PBE0-D3(BJ) against ωB97M-V": {"on_each_member's_sign": {"agree": 2, "disagree": 0}, "on_each_pair's_order": {"agree": 1, "disagree": 0}, "mean_difference": -0.17, "mean_absolute_difference_as_percent_of_the_mean_size": 2.4, "mean_absolute_difference_in_changes_between_members_as_percent_of_their_mean_size": 10.3}, "r²SCAN-D4 against ωB97M-V": {"on_each_member's_sign": {"agree": 2, "disagree": 0}, "on_each_pair's_order": {"agree": 1, "disagree": 0}, "mean_difference": -0.36, "mean_absolute_difference_as_percent_of_the_mean_size": 3.8, "mean_absolute_difference_in_changes_between_members_as_percent_of_their_mean_size": 16.4}, "B2GP-PLYP-D3(BJ) against ωB97M-V": {"on_each_member's_sign": {"agree": 2, "disagree": 0}, "on_each_pair's_order": {"agree": 1, "disagree": 0}, "mean_difference": 0.01, "mean_absolute_difference_as_percent_of_the_mean_size": 0.2, "mean_absolute_difference_in_changes_between_members_as_percent_of_their_mean_size": 0.9}, "CCSD(T) against ωB97M-V": {"on_each_member's_sign": {"agree": 2, "disagree": 0}, "on_each_pair's_order": {"agree": 1, "disagree": 0}, "mean_difference": 0.075, "mean_absolute_difference_as_percent_of_the_mean_size": 0.8, "mean_absolute_difference_in_changes_between_members_as_percent_of_their_mean_size": 1.5}}}, {"quantity": "the adiabatic ionisation energy, in eV", "methods_and_checks": ["Single points in PySCF, in a triple-zeta basis with diffuse functions (quadruple zeta for CCSD(T)), on ωB97X-D3(BJ) structures, with a shared spin–orbit shift and, unless the value is vertical, zero-point energy. A member may never have been made. Each ion has the lowest form that any start reached. Other isomers weren't searched for, and may lie lower. The check that follows covers only the members that are marked as within it. On 23 measured adiabatic ionisation energies of transition metals' compounds (small oxides, carbonyls, Cp compounds and three monofluorides), ωB97M-V is off by a mean of 0.22 eV (2.9%), which passes the limit of 5% that was set beforehand, as do its trends."], "members": [{"member": "ZrF2(OH)", "ωB97M-V": 7.31, "PBE0-D3(BJ)": 7.33, "r²SCAN-D4": 7.29, "B2GP-PLYP-D3(BJ)": 7.35, "CCSD(T)": 7.37}, {"member": "ZrF2(OH)2", "ωB97M-V": 11.27, "PBE0-D3(BJ)": 11.14, "r²SCAN-D4": 11.05, "B2GP-PLYP-D3(BJ)": 11.31, "CCSD(T)": 11.36}], "agreement": {"margin": 0.05, "all methods": {"on_each_member's_sign": {"agree": 2, "disagree": 0}, "on_each_pair's_order": {"agree": 1, "disagree": 0}}, "PBE0-D3(BJ) against ωB97M-V": {"on_each_member's_sign": {"agree": 2, "disagree": 0}, "on_each_pair's_order": {"agree": 1, "disagree": 0}, "mean_difference": -0.055, "mean_absolute_difference_as_percent_of_the_mean_size": 0.8, "mean_absolute_difference_in_changes_between_members_as_percent_of_their_mean_size": 3.8}, "r²SCAN-D4 against ωB97M-V": {"on_each_member's_sign": {"agree": 2, "disagree": 0}, "on_each_pair's_order": {"agree": 1, "disagree": 0}, "mean_difference": -0.12, "mean_absolute_difference_as_percent_of_the_mean_size": 1.3, "mean_absolute_difference_in_changes_between_members_as_percent_of_their_mean_size": 5.1}, "B2GP-PLYP-D3(BJ) against ωB97M-V": {"on_each_member's_sign": {"agree": 2, "disagree": 0}, "on_each_pair's_order": {"agree": 1, "disagree": 0}, "mean_difference": 0.04, "mean_absolute_difference_as_percent_of_the_mean_size": 0.4, "mean_absolute_difference_in_changes_between_members_as_percent_of_their_mean_size": 0.0}, "CCSD(T) against ωB97M-V": {"on_each_member's_sign": {"agree": 2, "disagree": 0}, "on_each_pair's_order": {"agree": 1, "disagree": 0}, "mean_difference": 0.075, "mean_absolute_difference_as_percent_of_the_mean_size": 0.8, "mean_absolute_difference_in_changes_between_members_as_percent_of_their_mean_size": 0.8}}}, {"quantity": "the adiabatic electron affinity, in eV", "methods_and_checks": ["Single points in PySCF, in a triple-zeta basis with diffuse functions (quadruple zeta for CCSD(T)), on ωB97X-D3(BJ) structures, with a shared spin–orbit shift and, unless the value is vertical, zero-point energy. A member may never have been made. Each ion has the lowest form that any start reached. Other isomers weren't searched for, and may lie lower. The check that follows covers only the members that are marked as within it. On 36 measured adiabatic electron affinities of transition metals' compounds (mostly oxides and carbonyls, with only two halides), ωB97M-V is off by a mean of 0.20 eV (9.8%), which passes the limit of 12% that was set beforehand, as do its trends."], "members": [{"member": "ZrF2(OH)", "ωB97M-V": 0.72, "PBE0-D3(BJ)": 0.65, "r²SCAN-D4": 0.6, "B2GP-PLYP-D3(BJ)": 0.75, "CCSD(T)": 0.85}, {"member": "ZrF2(OH)2", "note": "In ωB97M-V the anion lies above the neutral and a free electron, so it's at best metastable.", "ωB97M-V": -0.13, "PBE0-D3(BJ)": -0.08, "r²SCAN-D4": -0.02, "B2GP-PLYP-D3(BJ)": -0.13, "CCSD(T)": -0.11}], "agreement": {"margin": 0.05, "all methods": {"on_each_member's_sign": {"agree": 1, "disagree": 0, "too_close_to_tell": 1}, "on_each_pair's_order": {"agree": 1, "disagree": 0}}, "PBE0-D3(BJ) against ωB97M-V": {"on_each_member's_sign": {"agree": 2, "disagree": 0}, "on_each_pair's_order": {"agree": 1, "disagree": 0}, "mean_difference": -0.01, "mean_absolute_difference_as_percent_of_the_mean_size": 14.1, "mean_absolute_difference_in_changes_between_members_as_percent_of_their_mean_size": 14.1}, "r²SCAN-D4 against ωB97M-V": {"on_each_member's_sign": {"agree": 1, "disagree": 0, "too_close_to_tell": 1}, "on_each_pair's_order": {"agree": 1, "disagree": 0}, "mean_difference": -0.005, "mean_absolute_difference_as_percent_of_the_mean_size": 27.1, "mean_absolute_difference_in_changes_between_members_as_percent_of_their_mean_size": 27.1}, "B2GP-PLYP-D3(BJ) against ωB97M-V": {"on_each_member's_sign": {"agree": 2, "disagree": 0}, "on_each_pair's_order": {"agree": 1, "disagree": 0}, "mean_difference": 0.015, "mean_absolute_difference_as_percent_of_the_mean_size": 3.5, "mean_absolute_difference_in_changes_between_members_as_percent_of_their_mean_size": 3.5}, "CCSD(T) against ωB97M-V": {"on_each_member's_sign": {"agree": 2, "disagree": 0}, "on_each_pair's_order": {"agree": 1, "disagree": 0}, "mean_difference": 0.075, "mean_absolute_difference_as_percent_of_the_mean_size": 17.6, "mean_absolute_difference_in_changes_between_members_as_percent_of_their_mean_size": 12.9}}}, {"quantity": "the peak of the total cross section for ionisation by electrons, in Å²", "methods_and_checks": ["The binary-encounter-Bethe (BEB) model, on PySCF's Hartree–Fock orbitals with its threshold moved to DFT's ionisation energy, or on G₀W₀'s levels from ωB97X-D3(BJ). Both have core potentials beyond Ne. On 1 measured peak cross section of a transition metal's compound, BEB on Hartree–Fock's levels is off by 0.30 Å² (2.0%), but that is too few to judge."], "members": [{"member": "ZrF2(OH)", "BEB on Hartree–Fock's levels": 7.54, "BEB on G₀W₀'s levels": 8.96}, {"member": "ZrF2(OH)2", "BEB on Hartree–Fock's levels": 8.72, "BEB on G₀W₀'s levels": 10.4}], "agreement": {"BEB on G₀W₀'s levels against BEB on Hartree–Fock's levels": {"on_each_member's_sign": {"agree": 2, "disagree": 0}, "on_each_pair's_order": {"agree": 1, "disagree": 0}, "mean_difference": 1.55, "mean_absolute_difference_as_percent_of_the_mean_size": 19.1, "mean_absolute_difference_in_changes_between_members_as_percent_of_their_mean_size": 22.0}}}, {"quantity": "the mean static electronic polarisability, in Å³", "methods_and_checks": ["ωB97M-V without its VV10 term, in PySCF, with all electrons in x2c-TZVPPall and diffuse functions. The polarisability is the electronic part alone, from the dipole in small static fields. The check that follows covers only the members that are marked as within it. On 16 measured polarisabilities (of hydrides, halides, three metallocenes and OsO4), ωB97M-V is off by a mean of 0.31 Å³ (3.6%), which passes the limit of 6% that was set beforehand, as do its trends."], "members": [{"member": "ZrF2(OH)", "ωB97M-V": 7.57}, {"member": "ZrF2(OH)2", "ωB97M-V": 6.75}]}]}